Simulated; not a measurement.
{"formula": "Ag2SnSeS2", "space_group": "Cmc2_1", "property": "point defect", "of": {"defect": "Ag vacancy"}, "method": {"name": "HSE06 supercell at one k-point, with the atoms held where r²SCAN+rVV10 left them after a search in PBEsol, and corrected for its size", "program": "VASP 6.6.1, with our DFT code for the band gap and the permittivities, and pydefect 0.10.1 for the correction"}, "notes": ["A shallow level's depth isn't the hybrid's own, since the model takes its mass and permittivity from the study in r²SCAN.", "The remaining notes are on the crystal's structure and ground state.", "r²SCAN+rVV10 puts Cu's and Ag's filled d levels too high, so such a compound's gap is typically 0.6 to 1.1 eV too narrow, and can close."], "caution": "Some of these results are doubtful; see the notes after them.", "values": {"host_band_gap_eV": 1.04, "stable_charges": [0, -1], "transition_levels": [{"charges": "0/-1", "above_valence_band_eV": 0.07, "below_conduction_band_eV": 0.97, "kind": "shallow acceptor"}]}, "structure": {"cell": {"a": 12.276, "b": 7.176, "c": 6.844}, "sites": [["Ag", "8b", 0.174, 0.1447, 0], ["Sn", "4a", 0, 0.3287, 0.4623], ["Se", "4a", 0, 0.3275, 0.8449], ["S", "8b", 0.164, 0.1797, 0.3644]], "relaxed_in": "r²SCAN+rVV10", "starting_structure": "a calculated one from the Alexandria database"}, "ground_state": {"method": "r²SCAN+rVV10", "program": "our DFT code", "energy_above_hull_meV_per_atom": 40, "magnetic_order": "none"}, "repeats": [{"of": "the study of a defect in HSE06", "report": ["Our DFT code repeated one HSE06 run for each charge that counts, on the structure that was picked from VASP's runs, with its own PAW files. Counting from the valence-band top, it has (0/−1) shallow, about 0.072 eV from the valence-band top by a hydrogen-like model (shallow, about 0.072 eV from the valence-band top by a hydrogen-like model). VASP's values are in brackets. Any hydrogen-like estimate comes from our DFT code's own mass. The gap, the step from the supercell's k-point to the true valence-band top and the permittivity weren't repeated. Our DFT code's orbitals weren't examined, so VASP's runs decide which states count. A shallow level is a hydrogen-like estimate, and the search for a deeper state wasn't repeated.", "VASP finds no donor level, and the states that our DFT code repeated give none."], "run_times": {"this_calculation": ["Our DFT code, HSE06 single point, 3 runs (1 k-point): from 66 s (47 atoms, charged cell) to 3.4 min (47 atoms, spin-polarised) on 16 vCPUs (Intel Xeon), summing to 5.9 min.", "pydefect, finite-size charge corrections: 2 s on 4 vCPUs (AMD EPYC).", "Our DFT code, r²SCAN+rVV10 single point with band energies (12 atoms, 64 k-points, bands at 26 k-points): 50 s on 4 vCPUs (Intel Xeon).", "Together these used 98 vCPU-minutes."]}}], "notes_on_the_results": {"notes": ["Charges from +1 to −1 were calculated, in a supercell of 48 atoms whose images lie 9.9 Å apart. There, at one mean-value k-point, away from Γ, VASP relaxed six defect structures with PBEsol, and then, with r²SCAN+rVV10, the best at each charge that the defect held. A relaxation stops, often at its first step in the second functional, once it is predicted to gain under 4 meV more in the first or 8 meV in the second, and that gain is counted. One that runs out of steps may have up to 50 meV left. The size correction (after Kumagai and Oba) uses a static permittivity of 9.7 to 12.4 by axis, from our DFT code's perturbation theory with r²SCAN. That functional gives this crystal a direct gap of only 0.46 eV, so the permittivity is a rough one, from a coarse k-mesh that avoids the points of high symmetry.", "VASP then ran HSE06 on two of the defect's structures and on the perfect cell, with the atoms held. Those are the states that were stable in r²SCAN or might become so, and the hybrid hasn't tested any other charge. The valence-band top is the perfect cell's highest level, moved by r²SCAN's step from its k-point to the true top, and the gap of 1.0 eV is HSE06's by our DFT code. These values leave out spin–orbit coupling, which hardly changes the ground state's gap.", "As the Fermi level rises through the gap, the defect's charge goes from 0 to −1. (0/−1) is shallow: no deeper state of its hole was found, and a hydrogen-like model with a calculated band mass of 0.6 free-electron masses binds it by roughly 0.072 eV. No positive state was found to be stable in the gap.", "Counting from the valence-band top, the study from r²SCAN+rVV10's energies, in the same gap, has (0/−1) shallow, about 0.072 eV from the valence-band top by a hydrogen-like model.", "At a charge of −1, its 3 nearest S (at first 2.52 Å away) move about 0.2 Å inwards, and its nearest Se (at first 2.72 Å away) moves about 0.25 Å inwards."], "on_the_method": {"known_error": "This sort of defect wasn't checked systematically, but donors' levels deeper than 0.1 eV were 0.3 eV from measured ones on average, and anion vacancies' 0.5 eV."}}, "run_times": {"this_property": ["Our DFT code, r²SCAN single point, 2 runs (12 atoms): 15 s (36 k-points) and 34 s (128 k-points) on 4 vCPUs (AMD EPYC).", "Our DFT code, r²SCAN single point with band energies (12 atoms, 96 k-points, bands at 92 k-points): 16 s on 16 vCPUs (AMD EPYC).", "Our DFT code, r²SCAN single point with band energies (12 atoms, 96 k-points, bands at 4 k-points): 20 s on 4 vCPUs (AMD EPYC).", "Our DFT code, HSE06 single point with band energies (12 atoms, 64 k-points, bands at 1 k-point): 2.4 min on 16 vCPUs (Intel Xeon).", "Our DFT code, r²SCAN single point with band energies (12 atoms, 64 k-points, bands at 4 k-points): 34 s on 4 vCPUs (Intel Xeon).", "Our DFT code, r²SCAN DFPT permittivity and Born charges with their ground state (12 atoms, 36 k-points): 4.0 min on 16 vCPUs (Intel Xeon).", "Our DFT code, r²SCAN DFPT Γ-point phonons with their ground state (12 atoms, 36 k-points): 17 min on 16 vCPUs (Intel Xeon).", "pydefect, finite-size charge corrections, 6 runs: 2 to 3 s each on 4 vCPUs (AMD EPYC), summing to 15 s.", "Its runs, timed or not, include those on the perfect crystal, and the semilocal search for the defect's structures."]}}